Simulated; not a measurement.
{"title": "Next cycle's ligand exchange, on β-Si₃N₄(0001) with 6.0 NH₂ and 6.0 NH per nm²: first SiCl₄ binds at N–H and loses Cl as HCl; then NH₃ replaces the grafted group's Cl with NH₂, releasing HCl (three times); and in this step AlCl₃ monomer binds at the grafted group's N–H and loses Cl as HCl", "sort": "next cycle's ligand exchange", "process": "Steps of this sort occur in a precursor's half-cycle of atomic layer deposition. These molecules and this surface are one of many combinations that were calculated for comparison, and need not be a working process.", "equation": "Si–N–H* + AlCl₃ → Si–N–AlCl₂* + HCl", "notation": "A star marks what is bound to the surface. The atoms before a grafted atom count the surface's hydrogens that its ligands have taken, and it may be bonded to more. AlCl₃ arrives as a monomer. Such compounds can form dimers or chains, and the energies leave out what it takes to part those.", "surface": "β-Si₃N₄(0001) with 6.0 NH₂ and 6.0 NH per nm², carrying the product of N–H* + SiCl₄ → N–SiCl₃* + HCl, and then of N–SiCl₃* + NH₃ → N–SiCl₂(NH₂)* + HCl, and then of N–SiCl₂(NH₂)* + NH₃ → N–SiCl(NH₂)₂* + HCl, and then of N–SiCl(NH₂)₂* + NH₃ → N–Si(NH₂)₃* + HCl. Its Si atom is bonded to one NH of the face's own", "molecules": ["SiCl₄, silicon tetrachloride", "NH₃, ammonia", "AlCl₃, aluminium trichloride", "HCl, hydrogen chloride"], "series": [{"series": "on β-Si₃N₄(0001) with 6.0 NH₂ and 6.0 NH per nm²: first SiCl₄ binds at N–H and loses Cl as HCl; then NH₃ replaces the grafted group's Cl with NH₂, releasing HCl (three times); and in this step MCl₃ binds at the grafted group's N–H and loses Cl as HCl", "what_changes": "the central atom M", "here": "Al (monomer)"}, {"series": "on β-Si₃N₄(0001) with 6.0 NH₂ and 6.0 NH per nm²: first SiCl₄ binds at N–H and loses Cl as HCl; then NH₃ replaces the grafted group's Cl with NH₂, releasing HCl (three times); and in this step AlL₃ binds at the grafted group's N–H and loses L as HL", "what_changes": "the ligand L", "here": "Cl (monomer)"}, {"series": "on β-Si₃N₄(0001) with 6.0 NH₂ and 6.0 NH per nm², at a grafted M–NH₂: AlCl₃ monomer binds at N–H and loses Cl as HCl", "what_changes": "the hydroxide or amide that is grafted beneath", "here": "Si(NH₂)₃"}], "method": {"slab": "The slab was cut from the bulk crystal, with five atomic planes. Its lowest layers are held at the bulk's places, and their cut bonds are capped with H. Its top was annealed with the learned potential PET-MAD-S 1.6, and r²SCAN+rVV10 then chose among several forms. The cell has r²SCAN+rVV10's own lattice constants. The crystal's own narrow channels run straight through the slab, to its held back. For this record DFT relaxed all but the 60 held atoms of the slab's 168 (Si₄₆N₇₂H₅₀), in a periodic cell of 13.16 by 13.16 Å at 120° (1.50 nm²) that is 27.5 Å high. Any DFT that went into making the slab beforehand, as for its lattice constants, was done in our DFT code, another plane-wave PAW code.", "dft": "Plane-wave PAW DFT in VASP 6.6.1, with a cutoff of 500 eV, the Γ point alone, Gaussian smearing of 0.01 eV and a dipole correction. Each gas is one molecule in a box, at the same cutoff. The PAW datasets are VASP's Al, Cl_h, H_GW, N_GW_new and Si, whose projectors are applied in real space on slabs. Structures were converged on r²SCAN+rVV10's own forces, to 0.03 eV/Å unless a doubt says otherwise, by our optimiser, in which a learned potential only chooses the next point. Each energy is then a single point from a fresh start, with its total moment held at a whole number. Where a closed shell on a slab had orbitals that polarise easily, or a narrow gap, a start with opposed moments was tried too, and a triplet if that won, if the gap was narrow or, in r²SCAN+rVV10, if one atom had filled and empty levels close together. A molecule with a small gap was tried at other total moments. Other methods began from r²SCAN+rVV10's moments, and on a slab kept an open shell's total. The lowest state is given, and that search can miss a lower one. The values in HSE06-D3(BJ), rev-vdW-DF2 and RPBE are such single points on r²SCAN+rVV10's structures, and not those methods' own minima or saddles. RPBE has no dispersion term, so can put a state that dispersion binds, as it does a large adsorbed molecule, far too high. Short launches in RPBE start each run, seed its spins, and print the charges of r²SCAN+rVV10's orbitals, which they then hold still. Their energies and forces, of which VASP can warn, aren't used.", "search": "Paths were searched with the potential PET-MAD (PET-MAD-S 1.6, learned from r²SCAN without spin), with D3(BJ) added. From 24 choices of reacting atoms it relaxed 288 poses with the bonds half made, tried to climb from 34 of them to saddles, and drove the bonds from 20 other starts, and found 42 paths, repeats included. The choices were of these sorts: at an NH₂ bonded to one Si, with that group's own hydrogen; at an NH₂ bonded to one Si, with the proton brought to an NH₂ bonded to one Si; at an NH₂ bonded to one Si, with the proton brought to an NH bonded to two Si. A second learned potential made 179 further searches for saddles and relaxed 200 poses of the adsorbed gas. 10 of the lowest paths were then tried in DFT. The record gives one that runs downhill from the gas if there is one, and otherwise the lowest, preferring those without side reactions. Each saddle has a negative curvature in DFT, and was followed down on both sides. A lower path, or another reaction altogether, may exist. Any barrier between the gas and the path's start wasn't searched for in DFT.", "clusters": "A value “on a cluster” is the slab's in HSE06-D3(BJ), plus the named method's less HSE06-D3(BJ)'s on H11AlCl3N3Si2, which is cut from each structure around the reacting atoms, with H on its 5 cut bonds. A gas is its own cluster. Those runs are PySCF's, all-electron and scalar-relativistic (X2C), with density fitting and no counterpoise correction. The functionals are in x2c-TZVPPall with added diffuse functions, and the VV10 and rVV10 terms are evaluated on densities that were converged without them. CCSD(T) is on restricted Hartree–Fock orbitals in x2c-TZVPPall, with a frozen core, and without the empty natural orbitals that MP2 and HSE06 hardly fill. MP2 adds those orbitals and the step to x2c-QZVPPall with diffuse functions, without extrapolating. Whatever the cluster leaves out, such as most of a molecule's binding by dispersion, stays the hybrid's. As a test of the cut, the change from r²SCAN+rVV10 to HSE06-D3(BJ) in the barrier differs by 0.05 eV between cluster and slab, or 6% of that value. In six other cases, ωB97M-V's values on a cluster lay a mean 0.07 eV (6%) from its values on the whole slab in our DFT code, mostly binding more, and 0.19 eV (25%) for one adsorption.", "zero_point_terms": "They are harmonic, from the vibrations of 11 atoms at and around the reacting bonds, with all the others held. Each is for r²SCAN+rVV10's own states, and needn't suit a method whose value is between others. DFT's are from central differences of 0.03 Å, which soften the turning of an X–H, so that a free H₂'s or HF's reads up to about 200i cm⁻¹. "}, "known_errors": ["This sort of step missed our check against measurements. Against 4 measured apparent activation energies, of silanes with silica's OH and of water with Al–CH₃, with zero-point terms added, r²SCAN+rVV10 was off by 0.27 eV on average (31% of their mean size), and too low in 2. On the same structures the error was 0.26 eV (30%) in HSE06-D3(BJ), 0.28 eV (33%) in rev-vdW-DF2, 0.48 eV (56%) in RPBE. Of 5 differences over 0.3 eV between those cases, r²SCAN+rVV10 had the right sign in 3, and was off by 0.45 eV (55%) on average. One reference was measured in supercritical CO₂, and one is our slope through two measured rates. No barrier of a metal precursor, or on a nitride, was checked. As a rough test of energies, one molecule's ligand exchanges in r²SCAN+rVV10 released this share of a whole cycle's measured heat, which includes the film's condensation: 72% for Al₂O₃. These checks, and any counts of repeated searches, are from calculations in our DFT code, another code. On our DFT code's structures for 81 cases, VASP's barriers and energies differed from that code's by a mean 0.016 eV in r²SCAN+rVV10 (1.4% of their mean size), by 0.009 eV or less in HSE06-D3(BJ) and RPBE (under 1%), and by 0.031 eV in rev-vdW-DF2 (3%). In the 38 quickest of 64 cases that were repeated whole, r²SCAN+rVV10's values differed by a median 0.013 eV (1%). But three of those searches ended with another path or site, and had values up to fourfold, or 1.5 eV, apart.", "In 97 random steps of this kind, searched with one potential, a second search with twice the tries found a path more than 0.1 eV lower, or one with no barrier, in 16, where barriers averaged 0.9 eV. Three slower ones hadn't ended, and neither search can find a mechanism that wasn't among its routes.", "In our DFT code, a finer k-mesh moved barriers and reaction energies by under 0.01 eV on average (under 1%), and by 0.17 eV at most.", "Energies are electronic ones, extrapolated to no smearing, with no zero-point, thermal or entropy terms and no spin–orbit coupling. They hold for this slab and coverage, and the slab's size wasn't varied for this case."], "reacting_bonds": {"site_and_mechanism": "at an NH₂ bonded to one Si, with the proton brought to an NH₂ bonded to one Si (as the search began, since a pair that it drew together doesn't meet on the path)", "bonds_to_form": ["Al169–N163"], "bonds_to_break": ["N163–H164", "Al169–Cl170"], "pairs_that_the_search_drew_together": ["H164–Cl170", "H164–N160"]}, "outcome": "One saddle was found on the path. The path's largest rise is from the adsorbed complex to the products apart.", "values": [{"quantity": "barrier", "definition": "The energy of the saddle less that of the adsorbed complex. The path itself starts 0.25 eV above the latter, and no barrier between those two was calculated.", "eV": {"r²SCAN+rVV10": 0.82, "CCSD(T) on a cluster": 0.92, "HSE06-D3(BJ)": 0.8, "rev-vdW-DF2": 0.83, "RPBE": 0.89, "ωB97M-V on a cluster": 0.88}, "agreement": "The slab's 3 methods with dispersion span 0.03 eV, or 4% of r²SCAN+rVV10's value.", "zero_point_term_to_add_eV": {"r²SCAN+rVV10": -0.08}}, {"quantity": "saddle's energy from the gas", "definition": "The energy of the saddle less that of the reactants apart. It's negative where the saddle lies below the gas's level.", "eV": {"r²SCAN+rVV10": -1.66, "CCSD(T) on a cluster": -1.6, "HSE06-D3(BJ)": -1.76, "rev-vdW-DF2": -1.49, "RPBE": -0.48, "ωB97M-V on a cluster": -1.64}, "agreement": "The slab's 3 methods with dispersion agree on the sign, and span 0.27 eV, or 16% of r²SCAN+rVV10's value. RPBE, without dispersion, has the same sign as r²SCAN+rVV10.", "zero_point_term_to_add_eV": {"r²SCAN+rVV10": -0.01}}, {"quantity": "reverse barrier", "definition": "The energy of the saddle less that of the path's end.", "eV": {"r²SCAN+rVV10": 0.07, "CCSD(T) on a cluster": 0.13, "HSE06-D3(BJ)": 0.07, "rev-vdW-DF2": 0.09, "RPBE": 0.19, "ωB97M-V on a cluster": 0.08}, "agreement": "The slab's 3 methods with dispersion span 0.02 eV.", "zero_point_term_to_add_eV": {"r²SCAN+rVV10": 0.06}}, {"quantity": "largest rise", "definition": "Each method's own largest rise from one state to a later one, between the reactants and the products, among the states that it calculated. In r²SCAN+rVV10 it's from the adsorbed complex to the products apart.", "eV": {"r²SCAN+rVV10": 1.17, "CCSD(T) on a cluster": 1.05, "HSE06-D3(BJ)": 1.11, "rev-vdW-DF2": 1.11, "RPBE": 0.89, "ωB97M-V on a cluster": 1.07}, "agreement": "The slab's 3 methods with dispersion span 0.06 eV, or 5% of r²SCAN+rVV10's value.", "zero_point_term_to_add_eV": {"r²SCAN+rVV10": -0.19}}, {"quantity": "adsorption energy", "definition": "The energy of the adsorbed complex less that of the reactants apart. It's negative where the gas binds, before it reacts. Only places near the reacting sites were searched.", "eV": {"r²SCAN+rVV10": -2.48, "CCSD(T) on a cluster": -2.52, "HSE06-D3(BJ)": -2.56, "rev-vdW-DF2": -2.31, "RPBE": -1.37, "ωB97M-V on a cluster": -2.52}, "agreement": "The slab's 3 methods with dispersion agree on the sign, and span 0.25 eV, or 10% of r²SCAN+rVV10's value. RPBE, without dispersion, has the same sign as r²SCAN+rVV10.", "zero_point_term_to_add_eV": {"r²SCAN+rVV10": 0.07}}, {"quantity": "reaction energy", "definition": "The energy of the products apart less that of the reactants apart. It's negative where the step releases energy. The surface after was relaxed from this path's end, and may not be in its lowest form.", "eV": {"r²SCAN+rVV10": -1.32, "CCSD(T) on a cluster": -1.47, "HSE06-D3(BJ)": -1.45, "rev-vdW-DF2": -1.21, "RPBE": -0.58, "ωB97M-V on a cluster": -1.45}, "agreement": "The slab's 3 methods with dispersion agree on the sign, and span 0.24 eV, or 18% of r²SCAN+rVV10's value. RPBE, without dispersion, has the same sign as r²SCAN+rVV10.", "zero_point_term_to_add_eV": {"r²SCAN+rVV10": -0.13}}, {"quantity": "reaction energy before anything leaves", "definition": "The energy of the path's end less that of the reactants apart.", "eV": {"r²SCAN+rVV10": -1.73, "CCSD(T) on a cluster": -1.73, "HSE06-D3(BJ)": -1.82, "rev-vdW-DF2": -1.58, "RPBE": -0.67, "ωB97M-V on a cluster": -1.72}, "agreement": "The slab's 3 methods with dispersion agree on the sign, and span 0.24 eV, or 14% of r²SCAN+rVV10's value. RPBE, without dispersion, has the same sign as r²SCAN+rVV10.", "zero_point_term_to_add_eV": {"r²SCAN+rVV10": -0.07}}, {"quantity": "desorption energy of what leaves", "definition": "The energy of the products apart less that of the path's end. It includes the surface's relaxation afterwards, and no barrier to it was searched for.", "eV": {"r²SCAN+rVV10": 0.41, "CCSD(T) on a cluster": 0.25, "HSE06-D3(BJ)": 0.37, "rev-vdW-DF2": 0.37, "RPBE": 0.09, "ωB97M-V on a cluster": 0.27}, "agreement": "The slab's 3 methods with dispersion agree on the sign, and span 0.04 eV, or 10% of r²SCAN+rVV10's value. RPBE, without dispersion, has the same sign as r²SCAN+rVV10.", "zero_point_term_to_add_eV": {"r²SCAN+rVV10": -0.06}}], "rate_constants": {"about": "log₁₀ of rates in s⁻¹ over one saddle at one site, by harmonic transition-state theory. Each takes its method's energies, and r²SCAN+rVV10's quantum vibrations of the atoms that the zero-point terms cover, with those under 50 cm⁻¹ raised to that. The spread is that of the methods with dispersion. It isn't the whole error, since tunnelling, other paths, anharmonic motion and the other atoms' entropy are left out. None is given where a barrier is too low for the theory, or from a molecule that the method binds by under 3kT. They haven't been checked against measurements, and aren't rates of growth or etching.", "tables": [{"of": "From the adsorbed complex over the saddle. The molecule can desorb instead, so this doesn't rank gases by how readily they react. The products lie above this saddle, so the whole step can be far slower.", "rates": [{"celsius": 100, "log10_per_second": {"r²SCAN+rVV10": 2.1, "CCSD(T) on a cluster": 0.8, "HSE06-D3(BJ)": 2.4, "rev-vdW-DF2": 2.1, "RPBE": 1.1, "ωB97M-V on a cluster": 1.3}, "spread_in_decades": 1.6}, {"celsius": 200, "log10_per_second": {"r²SCAN+rVV10": 4.2, "CCSD(T) on a cluster": 3.2, "HSE06-D3(BJ)": 4.4, "rev-vdW-DF2": 4.2, "RPBE": 3.5, "ωB97M-V on a cluster": 3.6}, "spread_in_decades": 1.2}, {"celsius": 300, "log10_per_second": {"r²SCAN+rVV10": 5.6, "CCSD(T) on a cluster": 4.8, "HSE06-D3(BJ)": 5.8, "rev-vdW-DF2": 5.6, "RPBE": 5.0, "ωB97M-V on a cluster": 5.1}, "spread_in_decades": 1.0}, {"celsius": 400, "log10_per_second": {"r²SCAN+rVV10": 6.6, "CCSD(T) on a cluster": 5.9, "HSE06-D3(BJ)": 6.7, "rev-vdW-DF2": 6.6, "RPBE": 6.1, "ωB97M-V on a cluster": 6.2}, "spread_in_decades": 0.8}]}, {"of": "Backwards from the path's end over the saddle. The molecule can desorb instead, so this doesn't rank gases by how readily they react.", "rates": [{"celsius": 100, "log10_per_second": {"r²SCAN+rVV10": 10.1, "CCSD(T) on a cluster": 9.3, "HSE06-D3(BJ)": 10.1, "rev-vdW-DF2": 9.8, "RPBE": null, "ωB97M-V on a cluster": 10.0}, "spread_in_decades": 0.8}, {"celsius": 200, "log10_per_second": {"r²SCAN+rVV10": 10.5, "CCSD(T) on a cluster": 9.8, "HSE06-D3(BJ)": 10.5, "rev-vdW-DF2": 10.2, "RPBE": null, "ωB97M-V on a cluster": 10.3}, "spread_in_decades": 0.7}, {"celsius": 300, "log10_per_second": {"r²SCAN+rVV10": 10.6, "CCSD(T) on a cluster": 10.1, "HSE06-D3(BJ)": 10.6, "rev-vdW-DF2": 10.4, "RPBE": null, "ωB97M-V on a cluster": 10.6}, "spread_in_decades": 0.5}, {"celsius": 400, "log10_per_second": {"r²SCAN+rVV10": 10.8, "CCSD(T) on a cluster": 10.3, "HSE06-D3(BJ)": 10.8, "rev-vdW-DF2": 10.6, "RPBE": null, "ωB97M-V on a cluster": 10.7}, "spread_in_decades": 0.5}]}]}, "notes": ["N163–H164 parted between intermediate 1 and the path's end, along a rough scan that rose by 0.01 eV at most and stayed below the highest saddle.", "A separate search over sites and conformers found no product of this equation alone that lies more than 0.05 eV below this path's.", "HSE06-D3(BJ)'s exact exchange is on VASP's coarser grid (PRECFOCK = Fast). "], "states": {"about": "All of these are r²SCAN+rVV10's, unless a key names another method. An atom's number is its place in the cell, and a bonded neighbour is any atom within about 1.3 times the sum of the covalent radii, which at a saddle can be a mere contact. Energies count from the surface before the step, with any arriving gas far away. An imaginary wavenumber is from DFT's curvature along a direction that the optimiser's model gave, so its size is roughly a lower limit. Stiff vibrations are the harmonic ones above 1300 cm⁻¹, of the atoms around the reacting bonds alone. A slab's gap and edges are those of the whole thin slab at its k-points, surface states and underside included, so they aren't the material's own. Where a molecule has no bound empty level, its LUMO is a state of its box. The dipole is the whole cell's, and is positive where its positive end is on top. Bader's charges are from VASP's smooth valence density, in basins that critic2 found, and in tests lay up to 0.23 e from those of our DFT code (about 6% of Si's, and 10% of H's). ", "in_order": [{"state": "the surface before the step", "is": "a minimum", "lengths_Å": {"N163–H164": 1.01, "H164–N160": 3.64}, "stiff_vibrations_per_cm": [1570, 1577, 3510, 3513, 3598, 3600], "bonded_neighbours_Å": {"N160": "H162 1.01, H161 1.01, Si159 1.73", "N163": "H165 1.01, H164 1.01, Si159 1.72", "H164": "N163 1.01"}, "bader_charges_e": {"N160": -1.65, "N163": -1.67, "H164": 0.45}, "gap_eV": {"r²SCAN+rVV10": 3.65, "HSE06-D3(BJ)": 4.11}, "band_edges_from_the_vacuum_eV": {"r²SCAN+rVV10": {"highest_filled": -4.33, "lowest_empty": -0.68}, "HSE06-D3(BJ)": {"highest_filled": -4.95, "lowest_empty": -0.84}}, "dipole_e_Å": 0.68}, {"state": "the arriving gas", "is": "a molecule of AlCl₃", "lengths_Å": {"Al169–Cl170": 2.06}, "bonded_neighbours_Å": {"Al169": "Cl172 2.06, Cl171 2.06, Cl170 2.06", "Cl170": "Al169 2.06"}, "bader_charges_e": {"Al169": 2.36, "Cl170": -0.79}, "homo_lumo_gap_eV": {"r²SCAN+rVV10": 6.52, "HSE06-D3(BJ)": 7.16}}, {"state": "the adsorbed complex", "is": "a minimum off the path, the lowest that was found with the gas whole, which may lie at another site", "energy_eV": -2.48, "lengths_Å": {"Al169–Cl170": 2.13, "Al169–N163": 1.94, "Al169–H164": 2.4}, "stiff_vibrations_per_cm": [1555, 1590, 3140, 3168, 3496, 3587], "bonded_neighbours_Å": {"N163": "H165 1.04, H164 1.04, Si159 1.82, Al169 1.94", "H164": "N163 1.04", "Al169": "N163 1.94, Cl172 2.12, Cl171 2.13, Cl170 2.13", "Cl170": "Al169 2.13"}, "bader_charges_e": {"N163": -1.8, "H164": 0.49, "Al169": 2.39, "Cl170": -0.81, "sum over the atoms from the gas": -0.05}, "gap_eV": {"r²SCAN+rVV10": 4.07, "HSE06-D3(BJ)": 4.67}, "dipole_e_Å": -0.27}, {"state": "the path's start", "is": "a minimum", "energy_eV": -2.24, "lengths_Å": {"Al169–N163": 2.0, "N163–H164": 1.02, "Al169–Cl170": 2.25, "H164–Cl170": 2.56, "H164–N160": 3.22}, "other_bonds_since_the_reactants": "N142–Al169 formed"}, {"state": "the saddle", "is": "a saddle", "energy_eV": -1.66, "lengths_Å": {"Al169–N163": 1.89, "N163–H164": 1.13, "Al169–Cl170": 3.24, "H164–Cl170": 1.76, "H164–N160": 2.81}, "angles_deg": {"H164–N163–Al169": 92, "Cl170–Al169–N163": 61}, "stiff_vibrations_per_cm": [1410, 1583, 1869, 3380, 3438, 3559], "bonded_neighbours_Å": {"N160": "H161 1.01, H162 1.02, Si159 1.71", "N163": "H165 1.02, H164 1.13, Si159 1.79, Al169 1.89", "H164": "N163 1.13", "Al169": "N163 1.89, N142 1.95, Cl172 2.12, Cl171 2.13", "Cl170": "none"}, "bader_charges_e": {"N160": -1.68, "N163": -1.83, "H164": 0.5, "Al169": 2.41, "Cl170": -0.75}, "gap_eV": {"r²SCAN+rVV10": 4.2, "HSE06-D3(BJ)": 4.86}, "dipole_e_Å": -1.26, "other_bonds_since_the_reactants": "N142–Al169 formed"}, {"state": "intermediate 1", "is": "a minimum", "energy_eV": -1.7, "lengths_Å": {"Al169–N163": 1.87, "N163–H164": 1.23, "Al169–Cl170": 3.74, "H164–Cl170": 1.64, "H164–N160": 2.77}, "other_bonds_since_the_reactants": "N142–Al169 formed"}, {"state": "the path's end", "is": "a minimum", "energy_eV": -1.73, "lengths_Å": {"Al169–N163": 1.82, "N163–H164": 1.69, "Al169–Cl170": 3.85, "H164–Cl170": 1.36, "H164–N160": 2.95}, "stiff_vibrations_per_cm": [1584, 1892, 3469, 3494, 3583], "bonded_neighbours_Å": {"N160": "H161 1.01, H162 1.01, Si159 1.72", "N163": "H165 1.02, Si159 1.74, Al169 1.82", "H164": "Cl170 1.36", "Al169": "N163 1.82, N142 1.94, Cl172 2.13, Cl171 2.14", "Cl170": "H164 1.36"}, "bader_charges_e": {"N160": -1.65, "N163": -1.92, "H164": 0.39, "Al169": 2.41, "Cl170": -0.51}, "gap_eV": {"r²SCAN+rVV10": 4.23, "HSE06-D3(BJ)": 4.85}, "dipole_e_Å": -0.77, "other_bonds_since_the_reactants": "N142–Al169 formed"}, {"state": "the surface after the step", "is": "a minimum", "lengths_Å": {"Al169–N163": 1.8}, "stiff_vibrations_per_cm": [1572, 3517, 3522, 3610], "bonded_neighbours_Å": {"N160": "H161 1.01, H162 1.01, Si159 1.72", "N163": "H165 1.01, Si159 1.71, Al169 1.80", "Al169": "N163 1.80, N142 1.94, Cl171 2.15, Cl172 2.15"}, "bader_charges_e": {"N160": -1.66, "N163": -1.99, "Al169": 2.41}, "gap_eV": {"r²SCAN+rVV10": 4.11, "HSE06-D3(BJ)": 4.68}, "band_edges_from_the_vacuum_eV": {"r²SCAN+rVV10": {"highest_filled": -5.34, "lowest_empty": -1.23}, "HSE06-D3(BJ)": {"highest_filled": -5.97, "lowest_empty": -1.28}}, "dipole_e_Å": -0.16, "other_bonds_since_the_reactants": "N142–Al169 formed"}, {"state": "the leaving gas", "is": "a molecule of HCl", "lengths_Å": {"H164–Cl170": 1.28}, "stiff_vibrations_per_cm": [2977], "bonded_neighbours_Å": {"H164": "Cl170 1.28", "Cl170": "H164 1.28"}, "bader_charges_e": {"H164": 0.3, "Cl170": -0.3}, "homo_lumo_gap_eV": {"r²SCAN+rVV10": 7.79, "HSE06-D3(BJ)": 8.31}}]}, "structures": {"about": "Positions in Å of the reacting groups and the atoms that hold them, with the vacuum along +z. The slab is periodic in its plane, so two bonded atoms may be printed a cell apart. The minima and saddles are r²SCAN+rVV10's.", "the path's start": "N142 4.48 12.38 14.46; Si159 2.22 9.33 16.04; N160 1.17 10.52 16.64; H161 0.17 10.35 16.65; H162 1.46 11.03 17.47; N163 3.85 10.11 16.19; H164 4.26 9.75 17.06; H165 4.45 9.76 15.44; Al169 4.14 12.05 16.52; Cl170 3.52 11.62 18.64; Cl171 6.30 12.21 16.85; Cl172 2.88 13.87 16.41", "the saddle": "N142 4.45 12.48 14.39; Si159 2.17 9.34 16.06; N160 1.06 10.51 16.62; H161 0.09 10.23 16.70; H162 1.36 10.93 17.51; N163 3.73 10.17 16.34; H164 3.72 10.18 17.47; H165 4.51 9.57 16.06; Al169 4.23 12.00 16.27; Cl170 3.33 10.71 19.11; Cl171 6.25 12.09 16.93; Cl172 2.87 13.55 16.79", "the path's end": "N142 4.43 12.50 14.40; Si159 2.19 9.36 16.07; N160 0.99 10.49 16.57; H161 0.03 10.16 16.59; H162 1.18 10.99 17.43; N163 3.67 10.18 16.42; H164 3.48 10.15 18.11; H165 4.45 9.53 16.43; Al169 4.27 11.90 16.23; Cl170 3.23 10.05 19.44; Cl171 6.30 11.95 16.89; Cl172 2.97 13.39 17.02"}, "run_times": ["search for the lowest product with the learned potential PET-MAD and D3(BJ), 5 runs (164 to 172 atoms): 487 to 916 s each on 16 vCPUs (AMD EPYC, Intel Xeon).", "first guesses at the step's saddles with the learned potential PET-MAD and D3(BJ), 5 runs (164 to 172 atoms): 473 to 1,138 s each on 16 vCPUs (AMD EPYC, Intel Xeon).", "relaxations with a learned potential, and not DFT, 6 runs (162 to 172 atoms): 24 to 54 s each on one shared H100.", "checks of the proposed structures with the learned potential PET-MAD and D3(BJ), 6 runs (164 to 172 atoms): 46 to 595 s each on 8 vCPUs (AMD EPYC, Intel Xeon).", "search for the step's paths with the learned potential PET-MAD and D3(BJ) (172 atoms): 11,338 s on 16 vCPUs (AMD EPYC).", "searches for saddles and their ends with a learned potential, and not DFT, 3 runs (172 atoms): 37 to 553 s each on one shared H100.", "single points of a molecule or a capped cluster in HSE06-D3(BJ), ωB97M-V, r²SCAN+rVV10, in a triple-zeta basis, in PySCF, 7 runs (2 to 20 atoms): 10 to 206 s each on 8 vCPUs (AMD EPYC, Intel Xeon).", "CCSD(T) of a molecule or a capped cluster in a triple-zeta basis, with MP2 in a quadruple-zeta one, in PySCF, 3 runs (2 to 16 atoms): 7 to 84 s each on 8 vCPUs (AMD EPYC, Intel Xeon).", "CCSD(T) of a molecule or a capped cluster in a triple-zeta basis, with MP2 in a quadruple-zeta one, in PySCF, 4 runs (18 to 20 atoms): 386 to 1,207 s each on 16 vCPUs (AMD EPYC, Intel Xeon)."]}